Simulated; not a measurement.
{"subject": "Segregation of Co to the coherent interface of Cu(111) with two sheets of h-BN", "series": ["Guests at the coherent interface of Cu(111) with two sheets of h-BN, in which the guest changes", "Co at the interfaces of Cu (fcc), in which the other material or the faces that meet changes"], "method": "Plane-wave PAW r²SCAN+rVV10, at a cutoff of 510 eV, with no spin–orbit coupling, zero-point energy or entropy. The periodic cell has 132 sites and one guest for every 0.66 nm² of the interface, 8.7 Å from its images. Its size is fixed, and its second interface, whose atoms are held, is 15.4 Å away across the Cu. The learned potential PET-OMAT proposed forms at the interface from 17 starts. r²SCAN+rVV10 relaxed 6 of those forms, mostly the likeliest to be lowest. The perfect crystal, in a cell of 108 sites, was searched likewise. The starts had the guest both on sites and in holes, and an atom that it replaces goes to the perfect crystal. A guest beside a vacancy wasn't tried, and a large one may lie lower there. Nor was it tried on the sites of the BN or inside that, where it may lie lower. Relaxations ran to 0.015 eV/Å, looser than the program's default, on 6 k-points with a Gaussian smearing of 0.25 eV. Each energy is a single point on 37 k-points, at a smearing of 0.15 eV, with a search for lower electronic states, extrapolated to no smearing. In those the program solves a few k-points and interpolates to the rest, which isn't its default, and the search's trials take a coarser mesh. The other cells' meshes are about as dense. The other methods are such single points on r²SCAN+rVV10's lowest structures, scaled to their own volume of Cu: rev-vdW-DF2 (480 eV, lengths × 1.0138) and RPBE+D4 (480 eV, lengths × 0.998). Neighbours are an element's atoms up to 1.25 times as far as its nearest. A segregation energy is a form's energy less that of the guest's lowest form in the perfect crystal, so a negative one means that the interface binds it. Whether the guest would dissolve or precipitate isn't tested.", "known_errors": "In our tests on 6 cases at interfaces, twice the area moved the lowest segregation energy by 0.04 eV on average (8% of the mean size, and at most 0.11 eV), and the change in the work of separation by 0.07 eV on average (8% of the mean size, and at most 0.18 eV). Harder searches on other potentials found a form over 0.05 eV lower, in the bulk or at the interface, in none of 20 random cases, and on the faces in 4 of 20. None of those tests had a compound wire or SiO2. ", "lab_check": "Too few measurements could be compared to pass or fail our segregation energies at interfaces. Against the only one, a loosely measured enthalpy at Al's interface with Al₂O₃, r²SCAN bound the guest too weakly, by 57% of the measured size.", "clean_interface": {"method": "r²SCAN+rVV10", "surface_cells_of_wire_and_partner": [1, 1], "angle_between_their_shortest_lattice_vectors_deg": 0.0, "wire_strain_percent": 0, "partner_principal_strains_percent": [0.7, 0.7], "wire_thickness_A": 15.4, "partner_thickness_A": 6.4, "wire_atoms_in_a_full_layer": 12, "wire_atoms_added_at_the_interface": 0, "wires_outer_layers": [{"atoms": 12, "spacing_from_the_partners_first_layer_A": 3.12}], "pairs_across_the_interface": {"Cu-B": {"shortest_A": 3.44}, "Cu-N": {"shortest_A": 3.13}}, "work_of_separation_J_m2": 0.53, "work_of_parting_one_layer_within_the_wire_J_m2": 3.28, "found_by": "learned potentials' searches over translations and the number of the wire's atoms, with the lowest forms relaxed in r²SCAN+rVV10. The orientation and termination were chosen, and the interface was kept sharp."}, "in_the_perfect_crystal": [{"form": "in place of Cu", "r²SCAN+rVV10": {"site_without_the_guest": {"neighbours": "12 Cu at a mean 2.52 Å", "Voronoi_volume_A3": 11.3}, "guest_to_neighbours_A": {"Cu": [2.52, 2.52, 2.52, 2.52, 2.52, 2.52, 2.52, 2.52, 2.52, 2.52, 2.52, 2.52]}, "guest_Voronoi_volume_A3": 11.3, "largest_move_of_the_host_A": 0.0, "guest_Bader_charge_e": 0.19, "guest_Hirshfeld_moment_muB": 1.82}, "rev-vdW-DF2": {"guest_Hirshfeld_moment_muB": 1.19}, "RPBE+D4": {"guest_Hirshfeld_moment_muB": 1.17}}], "at_the_interface": [{"form": "in place of Cu, 3.6 Å from the plane (the tightest site)", "such_places_per_nm2": 18.22, "r²SCAN+rVV10": {"site_without_the_guest": {"neighbours": "12 Cu at a mean 2.51 Å", "Voronoi_volume_A3": 11.2}, "guest_to_neighbours_A": {"Cu": [2.49, 2.49, 2.49, 2.52, 2.52, 2.52, 2.52, 2.52, 2.52, 2.52, 2.53, 2.53]}, "guest_Voronoi_volume_A3": 11.2, "largest_move_of_the_host_A": 0.03, "guest_Bader_charge_e": 0.21, "guest_Hirshfeld_moment_muB": 1.83, "segregation_energy_eV": 0.01}, "rev-vdW-DF2": {"guest_Hirshfeld_moment_muB": 1.26}, "RPBE+D4": {"guest_Hirshfeld_moment_muB": 1.28}}, {"form": "in place of Cu, 1.6 Å from the plane (the roomiest site)", "such_places_per_nm2": 18.22, "r²SCAN+rVV10": {"site_without_the_guest": {"neighbours": "9 Cu at a mean 2.51 Å, 1 N at a mean 3.13 Å and 6 B at a mean 3.85 Å", "Voronoi_volume_A3": 13.8}, "guest_to_neighbours_A": {"Cu": [2.48, 2.49, 2.49, 2.51, 2.51, 2.51, 2.52, 2.53, 2.54], "N": [3.09], "B": [3.42, 3.43, 3.43, 4.26, 4.26, 4.27]}, "guest_Voronoi_volume_A3": 13.7, "largest_move_of_the_host_A": 0.04, "guest_Bader_charge_e": 0.16, "guest_Hirshfeld_moment_muB": 1.83, "segregation_energy_eV": 0.18}}, {"form": "interstitial, on the plane", "such_places_per_nm2": 18.22, "r²SCAN+rVV10": {"nearest_site_of_the_clean_cell_A": 2.06, "guest_to_neighbours_A": {"N": [2.22, 2.23, 2.23], "B": [2.24, 2.24, 2.25], "Cu": [2.35, 2.35, 2.35]}, "guest_Voronoi_volume_A3": 12.1, "largest_move_of_the_host_A": 0.22, "guest_Bader_charge_e": 0.4, "guest_Hirshfeld_moment_muB": 1.75, "segregation_energy_eV": 1.01}}, {"form": "on a site of Cu, whose atom it has pushed into a hole, 3.6 Å from the plane", "such_places_per_nm2": 18.22, "r²SCAN+rVV10": {"site_without_the_guest": {"neighbours": "12 Cu at a mean 2.51 Å", "Voronoi_volume_A3": 11.2}, "guest_to_neighbours_A": {"Cu": [2.43, 2.5, 2.5, 2.5, 2.51, 2.51, 2.52, 2.52, 2.52, 2.52, 2.54, 2.54]}, "guest_Voronoi_volume_A3": 11.1, "largest_move_of_the_host_but_for_the_pushed_atom_A": 0.28, "guest_Bader_charge_e": 0.2, "guest_Hirshfeld_moment_muB": 1.81, "segregation_energy_eV": 1.29}}, {"form": "interstitial, on the plane", "such_places_per_nm2": 18.22, "r²SCAN+rVV10": {"nearest_site_of_the_clean_cell_A": 1.52, "guest_to_neighbours_A": {"B": [1.97], "N": [2.32, 2.33, 2.33], "Cu": [2.32, 2.33, 2.33]}, "guest_Voronoi_volume_A3": 13.4, "largest_move_of_the_host_A": 0.45, "guest_Bader_charge_e": 0.4, "guest_Hirshfeld_moment_muB": 1.83, "segregation_energy_eV": 1.34}}, {"form": "on a site of Cu, whose atom it has pushed into a hole, 1.6 Å from the plane", "such_places_per_nm2": 18.22, "r²SCAN+rVV10": {"site_without_the_guest": {"neighbours": "9 Cu at a mean 2.51 Å, 1 N at a mean 3.13 Å and 6 B at a mean 3.85 Å", "Voronoi_volume_A3": 13.8}, "guest_to_neighbours_A": {"Cu": [2.36, 2.43, 2.48, 2.48, 2.5, 2.5, 2.52, 2.52, 2.6, 2.6]}, "guest_Voronoi_volume_A3": 13.0, "largest_move_of_the_host_but_for_the_pushed_atom_A": 0.28, "guest_Bader_charge_e": 0.15, "guest_Hirshfeld_moment_muB": 1.85, "segregation_energy_eV": 1.41}}], "lowest_form": {"segregation_energy_eV": {"r²SCAN+rVV10": 0.01, "rev-vdW-DF2": 0.04, "RPBE+D4": 0.03}, "agreement": "In r²SCAN+rVV10, rev-vdW-DF2 and RPBE+D4 the value is within 0.05 eV of zero."}, "cohesion": {"method": "The cell is parted between its two materials by 13 Å of vacuum, with a dipole correction, and relaxed. The change in the work of separation is the guest's energy on the faces less that in its lowest form at the interface (Rice and Wang's measure), so a positive one strengthens it and a negative one embrittles it. This is ideal brittle parting, with no plasticity, and it matters only as far as the guest gathers there. r²SCAN+rVV10 relaxed 3 of the potential's forms on the faces. The two materials stay joined at the cell's second interface.", "lab_check": "This sort missed its lab check, of the sign of a guest's effect on adhesion. With the guest in the lowest form that counted on either face, r²SCAN (in some cases r²SCAN+rVV10) had the right sign in 12 of 13 cases where it lowers a measured adhesion, and in 6 of 11 where it raises one (3 of 11 before we found values on oxides' faces unsound, and stopped counting them). With the guest kept on the wire's face those were 9 of 13 and 9 of 11. Most of the measurements are loose, and a bare face can be far more reactive than a real one.", "doubts": ["Some of these results are doubtful; see the notes after them."], "with_the_guest_on_the_face_of_the_wire": {"form": "in place of Cu, 2.0 Å beneath the outermost plane of the face of Cu", "r²SCAN+rVV10": {"site_without_the_guest": {"neighbours": "12 Cu at a mean 2.51 Å", "Voronoi_volume_A3": 11.2}, "guest_to_neighbours_A": {"Cu": [2.5, 2.5, 2.5, 2.52, 2.52, 2.52, 2.52, 2.52, 2.52, 2.52, 2.53, 2.53]}, "guest_Voronoi_volume_A3": 11.3, "largest_move_of_the_host_A": 0.02, "guest_Bader_charge_e": 0.21, "guest_Hirshfeld_moment_muB": 1.83, "change_in_work_function_eV": 0.0, "segregation_energy_eV": 0.01}, "rev-vdW-DF2": {"guest_Hirshfeld_moment_muB": 1.27}, "RPBE+D4": {"guest_Hirshfeld_moment_muB": 1.29}, "change_in_work_of_separation_eV_per_guest": {"r²SCAN+rVV10": 0.01, "rev-vdW-DF2": 0.02, "RPBE+D4": 0.02}, "at_this_coverage": {"r²SCAN+rVV10": {"J_m2": 0.0, "percent_of_the_clean_work": 0.5}}, "agreement": "In r²SCAN+rVV10, rev-vdW-DF2 and RPBE+D4 the value is within 0.05 eV of zero."}, "with_the_guest_on_the_face_of_the_other_material": {"form": "added, 1.8 Å beyond the outermost plane of the face of BN", "r²SCAN+rVV10": {"guest_to_neighbours_A": {"N": [2.32, 2.32, 2.32], "B": [2.33, 2.33, 2.33]}, "largest_move_of_the_host_A": 0.02, "guest_Bader_charge_e": 0.19, "guest_Hirshfeld_moment_muB": 2.71, "change_in_work_function_eV": 0.42, "segregation_energy_eV": 3.61}, "rev-vdW-DF2": {"guest_Hirshfeld_moment_muB": 2.65}, "RPBE+D4": {"guest_Hirshfeld_moment_muB": 2.66}, "change_in_work_of_separation_eV_per_guest": {"r²SCAN+rVV10": 3.61, "rev-vdW-DF2": 3.82, "RPBE+D4": 3.76}, "at_this_coverage": {"r²SCAN+rVV10": {"J_m2": 0.88, "percent_of_the_clean_work": 165.7}}, "agreement": "The methods agree on the sign. In r²SCAN+rVV10, rev-vdW-DF2 and RPBE+D4 it raises the work of this parting, which isn't the easiest. They span 0.21 eV, or 5% of the largest."}, "notes_on_the_results": {"doubts": ["In RPBE+D4, on the faces, the program questioned a state or an energy (dispersion_reference_change)."]}}, "structure": {"about": "The lowest form at the interface, relaxed in r²SCAN+rVV10, in Å, from the guest outwards. The interface is normal to z.", "cell": [[7.552, 4.36, 0.0], [-7.552, 4.36, 0.0], [-1.259, 0.727, 21.776]], "atoms": "Co 0.00 0.00 0.00; Cu 1.26 -0.73 2.02; Cu 0.00 1.46 2.02; Cu -1.26 -0.73 2.02; Cu -1.26 -2.18 -0.02; Cu -1.26 2.18 -0.02; Cu -2.52 0.00 -0.02; Cu 1.26 2.18 -0.02; Cu 1.26 -2.18 -0.02; Cu 2.52 0.00 -0.02; Cu -1.25 0.72 -2.07; Cu 0.01 -1.46 -2.07; Cu 1.26 0.72 -2.07; Cu 0.00 -2.91 2.01; Cu 2.52 1.45 2.01; Cu -2.52 1.45 2.01; Cu -2.51 -1.46 -2.07; Cu 0.01 2.90 -2.07; Cu 2.52 -1.46 -2.07; Cu -3.78 -0.73 2.02; Cu 3.78 -0.73 2.02; Cu -1.26 3.64 2.02; Cu -3.77 -2.18 -0.02; Cu 0.00 4.36 -0.02; Cu 3.78 -2.18 -0.02; Cu -3.77 0.72 -2.07; Cu -1.25 -3.64 -2.07; Cu 1.26 -3.64 -2.07; Cu 3.78 0.72 -2.07; Cu -1.25 -0.73 -4.13; Cu 0.00 1.45 -4.13; Cu 1.26 -0.73 -4.13; Cu -5.03 0.00 -0.02; Cu 5.03 0.00 -0.02; Cu -2.51 1.45 -4.13; Cu 0.00 -2.91 -4.13; Cu 2.52 1.45 -4.13; B 0.00 0.00 5.12; N -1.25 -0.73 5.13; N 0.00 1.45 5.13; N 1.26 -0.73 5.13; Cu -5.03 1.45 2.02; Cu 5.03 1.45 2.02; Cu -5.03 -1.46 -2.07; Cu -3.77 -0.73 -4.12; Cu -2.51 -2.91 -4.12; Cu 5.04 -1.46 -2.07; Cu 2.52 -2.91 -4.12; Cu 3.78 -0.73 -4.12; B -2.51 0.00 5.12; B -1.25 2.18 5.12; B -1.25 -2.18 5.12; B 1.26 2.18 5.12; B 1.26 -2.18 5.12; B 2.52 0.00 5.12; N -2.51 1.45 5.13; N 0.00 -2.91 5.13; N 2.52 1.45 5.13; Cu 0.00 0.00 -6.18; N -1.25 3.63 5.13; N -3.77 -0.73 5.13; N 1.26 3.63 5.13; N 3.78 -0.73 5.13; Cu -6.29 -0.72 2.01; Cu -2.51 0.00 -6.18; Cu -1.26 2.18 -6.18; Cu -1.26 -2.18 -6.18; Cu 1.26 2.18 -6.18; Cu 1.26 -2.18 -6.18; Cu 2.52 0.00 -6.18; B -3.77 2.18 5.12; B 0.00 4.36 5.12; B -3.77 -2.18 5.12; B -5.03 0.00 5.13; B 5.04 0.00 5.13; N -5.03 1.45 5.13; N 5.04 1.45 5.13; Cu -6.29 -0.73 -4.12; Cu -3.77 -2.18 -6.18; Cu 6.30 -0.73 -4.12; Cu 0.00 -4.36 -6.18; Cu 3.78 -2.18 -6.18; Cu -5.03 0.00 -6.18; Cu 5.04 0.00 -6.18; Cu -1.25 0.72 -8.23; Cu 0.01 -1.46 -8.23; Cu 1.27 0.72 -8.23; N 0.01 0.00 8.39; B -1.25 -0.73 8.40; B 0.01 1.45 8.40; B 1.27 -0.73 8.40; Cu -2.51 -1.46 -8.23; Cu 0.01 2.90 -8.23; Cu 2.53 -1.46 -8.23; N -2.51 -0.01 8.39; N -1.25 2.18 8.39; N -1.25 -2.19 8.39; N 1.27 2.18 8.39; N 1.27 -2.19 8.39; N 2.53 0.00 8.39; B -2.51 1.45 8.40; B 0.01 -2.91 8.40; B 2.53 1.45 8.40; Cu -3.77 0.72 -8.23; Cu -1.25 -3.64 -8.23; Cu 1.27 -3.64 -8.23; Cu 3.79 0.72 -8.23; B -1.25 3.63 8.40; B -3.77 -0.73 8.40; B -2.51 -2.91 8.40; B 3.79 -0.73 8.40; N -3.77 2.18 8.39; N -3.77 -2.19 8.39; Cu -5.03 -1.46 -8.23; Cu 5.04 -1.46 -8.23; N -5.02 -0.01 8.39; N 5.04 0.00 8.39; B -5.02 1.45 8.40; Cu -1.25 -0.73 -10.26; Cu 0.01 1.45 -10.26; Cu 1.27 -0.73 -10.26; B -6.28 -0.73 8.40; Cu -2.51 1.45 -10.26; Cu 0.01 -2.91 -10.26; Cu 2.53 1.45 -10.26; Cu -3.77 -0.73 -10.26; Cu -2.51 -2.91 -10.26; Cu 2.53 -2.91 -10.26; Cu 3.79 -0.73 -10.26; N -7.54 0.00 8.39; Cu -6.28 -0.73 -10.26; Cu 6.30 -0.73 -10.26"}, "run_times": ["r²SCAN+rVV10 stresses of the perfect crystal, for its lattice, in the DFT code (1 atoms): 5 s on 16 vCPUs (AMD EPYC).", "relaxations with the learned potential PET-OMAT, which propose the guest's sites, 3 runs (108 to 132 atoms): 51 to 91 s each on 16 vCPUs (AMD EPYC, Intel Xeon).", "r²SCAN+rVV10 relaxation, 8 runs (108 to 132 atoms): 99 to 1,438 s each on 8 vCPUs (AMD EPYC, Intel Xeon).", "r²SCAN+rVV10 single point, with a search for lower electronic states, in the DFT code, 9 runs (108 to 133 atoms): 495 to 4,266 s each on 16 vCPUs (AMD EPYC, AMD EPYC 9755, Intel Xeon).", "rev-vdW-DF2 stresses of the perfect crystal, for its lattice, in the DFT code (1 atoms): 6 s on 16 vCPUs (AMD EPYC).", "rev-vdW-DF2 single point, with a search for lower electronic states, in the DFT code, 3 runs (108 to 132 atoms): 297 to 791 s each on 16 vCPUs (AMD EPYC, Intel Xeon).", "RPBE+D4 stresses of the perfect crystal, for its lattice, in the DFT code (1 atoms): 6 s on 16 vCPUs (AMD EPYC).", "RPBE+D4 single point, with a search for lower electronic states, in the DFT code, 3 runs (108 to 132 atoms): 388 to 729 s each on 16 vCPUs (AMD EPYC 9755, Intel Xeon, Intel Xeon 6975P-C).", "r²SCAN+rVV10 relaxation, 6 runs (132 to 133 atoms): 322 to 1,129 s each on 16 vCPUs (AMD EPYC, Intel Xeon).", "rev-vdW-DF2 single point, with a search for lower electronic states, in the DFT code, 4 runs (132 to 133 atoms): 23 to 47 s each on one H100.", "RPBE+D4 single point, with a search for lower electronic states, in the DFT code, 4 runs (132 to 133 atoms): 21 to 52 s each on one H100.", "r²SCAN+rVV10 relaxation, 3 runs (132 to 133 atoms): 19 to 31 s each on one H100.", "r²SCAN+rVV10 single point, with a search for lower electronic states, in the DFT code (132 atoms): 70 s on one H100.", "r²SCAN+rVV10 single point, with a search for lower electronic states, in the DFT code, 2 runs (132 to 133 atoms): 963 to 2,055 s each on 32 vCPUs (AMD EPYC, Intel Xeon)."]}